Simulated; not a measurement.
{"formula": "InSnBr2Cl", "space_group": "Imm2", "property": "relaxed structure and formation energy", "method": {"name": "r²SCAN+rVV10", "program": "dft"}, "notes": ["DFT took every step of the relaxation. No distortion of lower symmetry was looked for, except any that an order of spins or orbitals brings, so the crystal may be unstable against one.", "The values with spin–orbit coupling rest on a further run, with no atom moved. All the others leave it out.", "The hull is built from a list of measured and predicted phases of these elements, in the same method. Most of those were relaxed by a learned potential and then loosely by DFT, which in a few left the potential's cell as it was.", "Our list of phases has no other structure of this formula, so none was compared."], "caution": "Some of these results are doubtful; see the notes after them.", "values": {"formation_energy_eV_per_atom": -0.88, "energy_above_hull_meV_per_atom": 47, "cohesive_energy_eV_per_atom": 2.96, "band_gap_eV": 0.84, "gap_is_direct": true, "least_direct_gap_eV": 0.84, "density_g_per_cm3": 4.89, "volume_Å3_per_atom": 29.13, "magnetic_order": "none", "formation_energy_with_spin_orbit_eV_per_atom": -0.871, "band_gap_with_spin_orbit_eV": 0.77, "least_direct_gap_with_spin_orbit_eV": 0.8, "dimensions_of_bonding": 3, "is_polar": true, "nearest_neighbours_Å": {"In–Cl": 2.63, "In–Sn": 2.94, "Sn–Br": 2.99}, "neighbours": {"In": "2 Cl at 2.63 Å (111° apart), 1 Sn at 2.94 Å and 2 Br at 3.01 Å", "Sn": "1 In at 2.94 Å and 4 Br at 2.99 Å", "Br": "2 Sn at 2.99 Å and 1 In at 3.01 Å", "Cl": "2 In at 2.63 Å (111° apart)"}, "lowest_mixture_of_other_formulas": [{"formula": "InBr3", "space_group": "C2/m", "share_of_atoms": 0.533, "formation_energy_eV_per_atom": -1.007, "structure_is_from": "the Materials Project"}, {"formula": "InCl3", "space_group": "C2/m", "share_of_atoms": 0.267, "formation_energy_eV_per_atom": -1.461, "structure_is_by_analogy": true}, {"formula": "Sn", "share_of_atoms": 0.2}], "energy_above_that_mixture_meV_per_atom": 47}, "structure": {"cell": {"a": 4.346, "b": 9.436, "c": 7.104}, "sites": [["In", "2a", 0, 0, 0], ["Sn", "2a", 0, 0, 0.4136], ["Br", "4d", 0, 0.2923, 0.8294], ["Cl", "2b", 0, 0.5, 0.2903]], "relaxed_in": "r²SCAN+rVV10", "before_relaxation": {"source": "a calculated one, made by putting other elements into a structure from the Materials Project or the Crystallography Open Database and relaxing it with the learned potential PET-OMat", "space_group": "P1", "cell": {"a": 5.702, "b": 6.007, "c": 6.015, "alpha": 85.52, "beta": 87.62, "gamma": 88.65}, "sites": [["In", "1a", 0, 0, 0], ["Sn", "1a", 0.4166, 0.3748, 0.3689], ["Br", "1a", 0.3972, 0.8483, 0.3341], ["Br", "1a", 0.3994, 0.3396, 0.8406], ["Cl", "1a", 0.9518, 0.3384, 0.3389]]}}, "notes_on_the_results": {"notes": ["The crystal's relaxation began in space group P1 with 5 atoms in the primitive cell, and ended within 0.03 Å of the higher symmetry of space group Imm2.", "Through its 2 Br and 2 Cl, In shares corners with 2 In (In–Cl–In 111°) and 4 Sn. Through its 4 Br, Sn shares edges with 2 Sn, and corners with 4 In.", "Started from a learned potential's guess instead, DFT relaxes the crystal into another form, which isn't clearly lower.", "The formation energy is relative to fcc In, grey Sn, solid Br₂ and Cl₂ molecules.", "No moments survive from a start with parallel spins.", "The band gap is direct, at the zone-boundary point k = (0, 1, 0). Here k is in the reciprocal axes of the conventional cell.", "At its size, the gap in r²SCAN+rVV10 is typically 20 to 40% too narrow, by our tests, and can be under half the real one."], "on_the_method": {"known_error": "On compounds with a large volume per atom in our tests, it missed measured formation enthalpies by 0.06 eV per atom and volumes by 1.7% on average. Its competing phases and elements may have used any of our builds. Put on one zero, their energies agreed within 0.13 meV per atom in nine of ten, but about one magnetic run in fifty ended in another state."}}, "run_times": {"relaxation_and_ground_state": ["The learned potential PET-MAD, first guess at the structure, which DFT may not use (5 atoms): 14 s on 4 vCPUs (Intel Xeon).", "r²SCAN+rVV10 single point, 3 runs (5 atoms): from 9 s (96 k-points) to 13 s (48 k-points, spin-polarised) on 4 vCPUs, summing to 34 s.", "r²SCAN+rVV10 relaxation, 3 runs (5 atoms): from 5 s (48 k-points, 2 steps) to 71 s (48 k-points, 26 steps) on 4 vCPUs, summing to 2.2 min.", "r²SCAN+rVV10 relaxation, 5 runs (5 atoms): from 3 s (80 k-points, 2 steps) to 41 s (245 k-points, 9 steps) on 16 vCPUs, summing to 98 s.", "r²SCAN+rVV10 single point with band energies (5 atoms, 175 k-points, bands at 467 k-points): 18 s on 16 vCPUs (Intel Xeon).", "r²SCAN+rVV10 single point with band energies (5 atoms, 175 k-points, bands at 24 k-points): 8 s on 4 vCPUs (AMD EPYC).", "r²SCAN+rVV10+SOC single point with band energies (5 atoms, 96 k-points, bands at 13 k-points): 5 s on 16 vCPUs (AMD EPYC).", "r²SCAN+rVV10+SOC single point with band energies (5 atoms, 96 k-points, with a search for the band edges over many further k-points): 44 s on 4 vCPUs (Intel Xeon).", "Together these used 48 vCPU-minutes."]}}